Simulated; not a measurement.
{"formula": "ScCrCo2Sb2", "space_group": "Pmn2_1", "property": "relaxed structure and formation energy", "method": {"name": "r²SCAN", "program": "dft", "known_error": "On magnetic metals in our tests, it missed measured formation enthalpies by 0.08 eV per atom and volumes by 2% on average. Its competing phases and elements may have used any of our builds. Put on one zero, their energies agreed within 0.13 meV per atom in nine of ten, but about one magnetic run in fifty ended in another state."}, "notes": ["A learned potential took the relaxation's first steps, and DFT finished it. No distortion of lower symmetry was looked for, except any that an order of spins or orbitals brings, so the crystal may be unstable against one.", "The values with spin–orbit coupling rest on a further run, with no atom moved and the spins started along c. All the others leave it out.", "The hull is built from a list of measured and predicted phases of these elements, in the same method. Most of those were relaxed by a learned potential and then loosely by DFT, which in a few left the potential's cell as it was.", "In our tests the cohesive energies of 22 transition metals missed by 0.4 eV per atom on average, and a compound carries its elements' errors in proportion.", "The states at the Fermi level are averaged over about 0.1 eV.", "A label such as Co1 counts that element's sites, in the structure's order.", "Our list of phases has no other structure of this formula, so none was compared.", "r²SCAN puts the magnetic metals Cr, Fe and Co too low in energy beside many of their compounds, so one that has been made can seem unstable, most of all where that element is among its competing phases. In our tests, the formation energies of CoSb, Co₂P, Zr₂Co, HfCo₂, FeGe, FeSi and Cr₃Si lay about 0.1 to 0.2 eV per atom above measured ones, but those of Pt's alloys with Cr or Fe (CrPt₃, FePt, FePt₃ and Fe₃Pt) lay about as far below.", "r²SCAN can give a metal moments that are too large, or that the real one lacks, and can choose the wrong order."], "structure": {"cell": {"a": 4.24, "b": 8.435, "c": 5.965}, "sites": [["Sc", "2a", 0, 0.1244, 0], ["Cr", "2a", 0, 0.6238, 0.0202], ["Co", "2a", 0, 0.3841, 0.2655], ["Co", "2a", 0, 0.8587, 0.2395], ["Sb", "2a", 0, 0.1265, 0.4955], ["Sb", "2a", 0, 0.6224, 0.5194]], "relaxed_in": "r²SCAN", "before_relaxation": {"source": "a calculated one from the Open Quantum Materials Database", "space_group": "Pmn2_1", "cell": {"a": 4.217, "b": 8.32, "c": 5.941}, "sites": [["Sc", "2a", 0, 0.1256, 0], ["Cr", "2a", 0, 0.6236, 0.0282], ["Co", "2a", 0, 0.3875, 0.2724], ["Co", "2a", 0, 0.8529, 0.2391], ["Sb", "2a", 0, 0.1285, 0.4964], ["Sb", "2a", 0, 0.6199, 0.532]]}}, "values": {"formation_energy_eV_per_atom": -0.333, "energy_above_hull_meV_per_atom": 90, "cohesive_energy_eV_per_atom": 4.01, "band_gap_eV": 0.0, "states_at_fermi_level_per_eV_per_atom": 0.48, "unenhanced_sommerfeld_coefficient_mJ_per_K2_per_mol_of_atoms": 1.13, "density_g_per_cm3": 7.13, "volume_Å3_per_atom": 17.78, "magnetic_order": "ferrimagnetic", "kind_of_order_is_decided_in_this_method": true, "net_moment_μB_per_formula_unit": 1.37, "formation_energy_with_spin_orbit_eV_per_atom": -0.33, "band_gap_with_spin_orbit_eV": 0.0, "states_at_fermi_level_with_spin_orbit_per_eV_per_atom": 0.47, "dimensions_of_bonding": 3, "is_polar": true, "nearest_neighbours_Å": {"Cr–Co": 2.37, "Co–Sb": 2.52, "Sc–Co": 2.63}, "neighbours": {"Sc": "4 Co (2 at 2.63, 1 at 2.66 and 1 at 2.70 Å) and 6 Sb (1 at 2.96, 2 at 3.00 and 3 at 3.01 Å)", "Cr": "4 Co (1 at 2.37, 1 at 2.50 and 2 at 2.61 Å) and 6 Sb (2 at 2.97, 1 at 2.98 and 3 at 2.99 Å)", "Co1": "3 Cr (1 at 2.50 and 2 at 2.61 Å), 4 Sb (1 at 2.52, 1 at 2.57 and 2 at 2.58 Å) and 1 Sc at 2.70 Å", "Co2": "1 Cr at 2.37 Å, 4 Sb (2 at 2.57, 1 at 2.60 and 1 at 2.73 Å) and 3 Sc (2 at 2.63 and 1 at 2.66 Å)", "Sb1": "4 Co (3 at 2.57 and 1 at 2.73 Å), 4 Sc (1 at 2.96, 2 at 3.00 and 1 at 3.01 Å) and 2 Cr at 2.99 Å", "Sb2": "4 Co (1 at 2.52, 2 at 2.58 and 1 at 2.60 Å), 4 Cr (2 at 2.97, 1 at 2.98 and 1 at 2.99 Å) and 2 Sc at 3.01 Å"}, "lowest_mixture_of_other_formulas": [{"formula": "CrSb", "space_group": "P6_3/mmc", "share_of_atoms": 0.333, "formation_energy_eV_per_atom": -0.147, "structure_is_from": "the Materials Project"}, {"formula": "ScSb", "space_group": "Fm-3m", "share_of_atoms": 0.333, "formation_energy_eV_per_atom": -1.121, "structure_is_from": "the Materials Project"}, {"formula": "Co", "share_of_atoms": 0.333}], "energy_above_that_mixture_meV_per_atom": 90}, "notes_on_the_results": {"notes": ["The formation energy is relative to hcp Sc (ferromagnetic in r²SCAN, unlike the real metal; the moments lower that metal by about 40 meV per Sc atom), antiferromagnetic bcc Cr, ferromagnetic fcc Co (lower in r²SCAN than its usual form) and rhombohedral Sb."]}, "run_times": {"relaxation_and_ground_state": ["The learned potential PET-OMat, first guess at the structure, which DFT may not use (12 atoms): 11 s on 4 vCPUs (AMD EPYC).", "r²SCAN single point (12 atoms, 48 k-points, spin-polarised): 2.7 min on 4 vCPUs (AMD EPYC).", "r²SCAN relaxation, 2 runs (spin-polarised): 34 s (12 atoms, 200 k-points, 6 steps) and 95 s (24 atoms, 216 k-points, 5 steps) on 16 vCPUs (AMD EPYC).", "r²SCAN single point, 7 runs (12 atoms, light settings): from 20 s (144 k-points) to 56 s (192 k-points, spin-polarised) on 4 vCPUs (AMD EPYC), summing to 5.0 min.", "r²SCAN single point, 43 runs (spin-polarised): from 13 s (12 atoms, 210 k-points, light settings) to 64 s (24 atoms, 105 k-points, light settings) on 16 vCPUs (AMD EPYC), summing to 24 min.", "r²SCAN single point with band energies (12 atoms, 432 k-points, bands at 204 k-points, spin-polarised): 39 s on 16 vCPUs (AMD EPYC).", "r²SCAN single point with density of states (12 atoms, 108 k-points, 864-point k-mesh for the density of states, spin-polarised): 21 s on 16 vCPUs (AMD EPYC).", "r²SCAN+SOC single point with density of states (12 atoms, 108 k-points, 864-point k-mesh for the density of states): 67 s on 16 vCPUs (AMD EPYC).", "Together these used 8.1 vCPU-hours."]}}